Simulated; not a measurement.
{"formula": "V2P3O10", "space_group": "P2_1/m", "property": "band gap and magnetic moments under pressure", "method": {"name": "r²SCAN+U (U = 1 eV on V), from cells of slightly less and more volume with the shape and atoms relaxed, at 0 K", "program": "dft", "known_error": "In our tests of r²SCAN on nine mostly stiff crystals without moments, the gap's dE/d ln V was on average 1.0 eV from the measured one and its dE/dP 7 meV per GPa, though a soft crystal's error per GPa can be many times that, and those tests say nothing of a magnet's slopes."}, "notes": ["The remaining notes are on the crystal's structure and ground state.", "In our tests on oxides, the gap in r²SCAN with a U missed measured ones by 0.5 eV on average, and was about as often too wide as too narrow.", "r²SCAN+U can choose the wrong magnetic order, or give one to a crystal that really has none."], "structure": {"cell": {"a": 4.748, "b": 8.324, "c": 8.94, "beta": 98.43}, "sites": [["V", "4f", 0.0391, 0.0777, 0.3356], ["P", "2e", 0.3293, 0.25, 0.8136], ["P", "2e", 0.4628, 0.25, 0.1483], ["P", "2e", 0.606, 0.25, 0.5447], ["O", "2e", 0.299, 0.25, 0.4614], ["O", "2e", 0.5099, 0.25, 0.9748], ["O", "2e", 0.5917, 0.25, 0.7188], ["O", "2e", 0.7781, 0.25, 0.2277], ["O", "4f", 0.1664, 0.0981, 0.7841], ["O", "4f", 0.2334, 0.5976, 0.4876], ["O", "4f", 0.3142, 0.0972, 0.1811]], "relaxed_in": "r²SCAN+U (U = 1 eV on V)", "starting_structure": "a calculated one from the Materials Project"}, "values": {"gap_slope_with_pressure_meV_per_GPa": 9.1, "gap_slope_with_log_volume_eV": -1.1, "least_direct_gap_slope_with_log_volume_eV": -1.04, "log_moment_slope_with_log_volume": 0.08, "hydrostatic_bulk_modulus_GPa": 121}, "ground_state": {"method": "r²SCAN+U", "program": "dft", "energy_above_hull_meV_per_atom": 17, "band_gap_eV": 0.9, "magnetic_order": "antiferromagnetic"}, "notes_on_the_results": {"notes": ["With 2% less and more volume (steps of 0.02 in ln V), and the shape and atoms relaxed, in the same magnetic order, the pressure changes by +2.49 and −2.33 GPa, which is a bulk modulus of 121 GPa. Each 1% of volume changes a by 0.35%, b by 0.45% and c by 0.23%, and the angles too.", "The r²SCAN+U gap changes by +19 meV when squeezed and by −25 meV when stretched, so dE/d ln V is −1.10 eV and dE/dP is 9.1 meV per GPa.", "The least direct gap changes by +18 meV when squeezed and by −24 meV when stretched, so its dE/d ln V is −1.04 eV and its dE/dP is 8.6 meV per GPa.", "The integral of the spin density's size, which is 0.34 μB per atom, changes by −0.16% when squeezed and by +0.17% when stretched, so d ln m/d ln V is 0.08."]}, "run_times": {"this_property": ["r²SCAN+U relaxation in a fixed cell, 7 runs (30 atoms, 108 k-points, spin-polarised): from 65 s (2 steps) to 2.8 min (7 steps) on 16 vCPUs (AMD EPYC), summing to 15 min.", "r²SCAN+U single point with band energies, 3 runs (30 atoms, 108 k-points, bands at 58 k-points, spin-polarised): 61 to 69 s each on 16 vCPUs (AMD EPYC), summing to 3.2 min.", "Together these used 4.8 vCPU-hours."]}}